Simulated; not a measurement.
{"material": "amorphous Ge₅₀Se₅₀", "family": "infrared chalcogenide glasses", "design": {"base": "Se", "second": "Ge", "second_percent": 50, "third": null, "third_percent": 0, "fourth": null, "fourth_percent": 0}, "nominal_atomic_percent": {"Ge": 50.0, "Se": 50.0}, "method": "One cell of this glass, which learned potentials quenched from the melt and DFT then relaxed. One cell's values scatter about the glass's. The melts were cooled under a load, which was chosen to bring six trial glasses near their measured densities. So fast a quench leaves more disorder than a real glass has, and the composition may really crystallise or unmix. VASP then calculated the cells in r²SCAN+rVV10 at one k-point, without spin. A cell counts as relaxed if no force is over 0.15 eV/Å. A learned potential proposes how the ions follow a strain or a field, and directions in which it slides are pinned. That can leave one cell's modulus a fifth too high. The moduli are Voigt's averages, an upper bound. Neighbours are counted within 0.4 Å of the sum of their covalent radii but not across four-membered rings, and their means are over the atoms. The mean bond length averages each kind of bond's median. The formation energy is from the elements' crystals and molecules, whose runs had their own cutoff and k-meshes, with no correction. The electrons' responses are plain r²SCAN's. The spectrum is of independent electrons on a finer mesh, with the empty bands raised by HSE06's shift. Tauc's line is fitted where α is 100,000 to 400,000 per cm. The index is at 1550 nm, from that spectrum alone. The index leaves out the defects' absorption, below the Tauc gap or under 0.25 eV in r²SCAN. A nearly gapless cell's index can be a fifth from the others'.", "check_against_measurements": {"summary": "Against measurements on chalcogenide films and glasses, this method's mean error, and its root-mean-square error in a change, were: density 3% low and 4% (32 cases, and 1 with no value); Young's modulus 14% low and 20% (32 cases); index 7% high and 11% (18 cases); dielectric constant κ 4% high and 24% (8 cases, and 2 with no value); Tauc gap 22% low and 29% (27 cases). Over amorphous materials of all sorts, they were 1% high and 2% for 50 bond lengths, and 1% high and 13% for 53 coordination numbers. Between like materials the Tauc gap did no better than predicting no change. There were too few cases to judge dielectric constant κ. No formation energy or thermal conductivity was compared.", "properties": {"density": {"bar": "met", "least_change_taken_as_resolved": "10%"}, "Young's modulus": {"bar": "missed, with an error in a change of 20%, against a bar of 13% and 44% for predicting no change", "least_change_taken_as_resolved": "22%"}, "refractive index": {"bar": "missed, with an error in a change of 11%, against a bar of 3.5% and 22% for predicting no change", "least_change_taken_as_resolved": "13%"}, "mean bond length": {"bar": "missed, with an error in a change of 2.7% among films, against a bar of 2% and 22% for predicting no change", "least_change_taken_as_resolved": "4%"}, "mean coordination number": {"bar": "missed, with an error in a change of 13% (15% among films), against a bar of 10% and 69% for predicting no change", "least_change_taken_as_resolved": "17%"}}, "failed": {"Tauc gap, between like materials": "an error in a change of 29%, against a bar of 9% and 24% for predicting no change"}}, "atoms_in_the_cell": {"Ge": 50, "Se": 50}, "density_g_per_cm3": 4.733, "youngs_modulus_gpa": 28.138, "mean_coordination": 3.0, "mean_bond_length_angstrom": 2.463, "formation_energy_ev_per_atom": -0.116, "bulk_modulus_gpa": 20.339, "shear_modulus_gpa": 11.083, "failures": [], "structure_from_the_learned_potential": {"cubic_cell_side_angstrom": 13.926, "positions_angstrom": {"Ge": [[12.597, 7.956, 3.532], [5.832, 6.222, 6.424], [6.136, 8.405, 9.308], [1.315, 10.53, 12.271], [10.151, 1.401, 7.279], [12.119, 7.764, 13.369], [6.69, 3.085, 12.01], [10.435, 11.959, 9.459], [1.788, 4.839, 8.875], [2.158, 7.558, 2.116], [8.973, 3.603, 11.175], [3.629, 12.231, 5.645], [1.586, 13.763, 13.165], [11.773, 0.94, 3.917], [1.781, 3.165, 11.954], [11.989, 3.547, 9.723], [8.065, 9.576, 1.266], [8.617, 5.689, 9.772], [0.741, 0.708, 9.029], [6.353, 9.829, 12.129], [10.449, 9.312, 0.557], [1.545, 9.803, 3.531], [0.843, 2.262, 1.98], [11.707, 13.889, 1.63], [8.976, 8.924, 7.05], [6.733, 11.597, 8.258], [1.492, 0.2, 3.258], [13.16, 11.973, 1.208], [9.926, 2.593, 0.584], [4.041, 4.06, 3.561], [9.713, 5.171, 7.591], [12.13, 4.842, 6.498], [13.889, 6.288, 2.267], [7.503, 11.961, 0.828], [0.396, 11.086, 7.831], [4.11, 5.045, 0.155], [12.044, 10.036, 2.217], [13.848, 4.065, 3.385], [6.324, 2.549, 0.517], [9.651, 13.121, 0.291], [9.423, 9.058, 4.531], [11.863, 9.327, 9.582], [3.436, 1.886, 10.614], [13.38, 7.995, 5.947], [7.428, 11.9, 4.222], [9.085, 7.226, 11.733], [1.457, 11.917, 2.13], [1.782, 6.547, 5.468], [7.907, 3.694, 4.912], [2.581, 3.079, 0.413]], "Se": [[13.476, 12.313, 12.712], [2.558, 12.173, 7.802], [11.612, 7.217, 11.064], [5.96, 12.672, 2.446], [12.638, 5.609, 0.342], [8.078, 9.36, 10.418], [3.436, 0.446, 4.571], [12.987, 1.703, 0.474], [5.457, 3.779, 5.65], [4.19, 1.334, 0.577], [8.391, 3.031, 7.355], [13.751, 0.175, 5.004], [7.208, 9.183, 3.493], [1.234, 4.125, 5.387], [9.126, 11.419, 7.318], [6.369, 12.113, 12.64], [9.185, 4.723, 13.335], [12.332, 2.46, 7.416], [3.191, 7.169, 13.904], [3.792, 6.565, 3.796], [2.966, 6.497, 7.645], [11.304, 8.051, 7.476], [7.929, 1.729, 1.97], [13.693, 2.084, 11.011], [11.572, 3.351, 3.804], [13.762, 10.402, 5.619], [3.726, 10.152, 4.535], [10.473, 11.095, 3.699], [1.743, 5.408, 11.189], [6.265, 6.011, 9.043], [9.496, 0.93, 12.615], [5.872, 9.435, 7.238], [10.301, 11.124, 12.883], [4.477, 9.133, 10.843], [2.44, 13.572, 10.732], [0.268, 8.883, 13.848], [5.928, 12.818, 6.167], [5.063, 4.864, 11.913], [2.865, 11.716, 0.206], [13.364, 5.422, 8.679], [2.77, 2.683, 8.387], [8.322, 6.112, 5.804], [9.764, 0.472, 9.373], [5.708, 1.368, 10.593], [12.685, 12.723, 8.437], [5.899, 4.687, 1.718], [0.407, 9.252, 9.333], [10.345, 7.198, 3.304], [9.899, 0.246, 5.22], [6.529, 8.306, 13.907]]}}, "structure_relaxed_by_dft": {"cubic_cell_side_angstrom": 13.855, "positions_angstrom": {"Ge": [[12.575, 7.939, 3.515], [5.793, 6.231, 6.349], [6.029, 8.353, 9.23], [1.285, 10.545, 12.131], [10.092, 1.393, 7.264], [12.105, 7.679, 13.258], [6.718, 3.0, 11.925], [10.38, 11.872, 9.512], [1.804, 4.867, 8.784], [2.267, 7.536, 2.092], [9.033, 3.487, 11.119], [3.568, 12.095, 5.61], [1.541, 13.715, 13.084], [11.722, 0.958, 3.917], [1.782, 3.215, 11.862], [11.917, 3.61, 9.646], [8.0, 9.513, 1.233], [8.536, 5.649, 9.816], [0.715, 0.745, 8.985], [6.24, 9.813, 12.048], [10.34, 9.148, 0.476], [1.464, 9.683, 3.482], [0.864, 2.261, 1.968], [11.661, 13.783, 1.679], [8.846, 8.87, 7.051], [6.679, 11.544, 8.244], [1.483, 0.18, 3.184], [13.103, 11.861, 1.229], [9.874, 2.617, 0.684], [3.976, 4.038, 3.581], [9.71, 5.236, 7.625], [12.029, 4.857, 6.418], [0.05, 6.297, 2.242], [7.45, 11.903, 0.805], [0.423, 11.015, 7.893], [4.126, 5.014, 0.136], [11.914, 9.926, 2.172], [13.847, 4.083, 3.372], [6.321, 2.492, 0.501], [9.618, 13.052, 0.331], [9.381, 8.961, 4.541], [11.713, 9.22, 9.519], [3.428, 1.91, 10.533], [13.365, 7.963, 5.95], [7.362, 11.83, 4.174], [8.979, 7.229, 11.798], [1.512, 11.805, 2.101], [1.869, 6.689, 5.395], [7.874, 3.694, 4.897], [2.579, 3.091, 0.395]], "Se": [[13.339, 12.268, 12.657], [2.631, 12.054, 7.829], [11.444, 7.098, 10.989], [5.846, 12.551, 2.413], [12.652, 5.548, 0.33], [7.989, 9.265, 10.372], [3.42, 0.396, 4.535], [12.908, 1.679, 0.494], [5.418, 3.745, 5.657], [4.166, 1.31, 0.521], [8.364, 3.051, 7.361], [13.708, 0.204, 4.98], [7.181, 9.1, 3.481], [1.34, 4.24, 5.351], [9.104, 11.368, 7.32], [6.362, 12.112, 12.514], [9.14, 4.719, 13.278], [12.257, 2.466, 7.364], [3.127, 7.092, 13.749], [3.924, 6.549, 3.711], [2.958, 6.6, 7.624], [11.182, 7.963, 7.402], [7.877, 1.665, 2.025], [13.58, 2.125, 10.988], [11.541, 3.37, 3.804], [13.694, 10.392, 5.686], [3.667, 10.0, 4.516], [10.443, 11.017, 3.726], [1.793, 5.45, 11.09], [6.231, 5.942, 8.96], [9.552, 0.934, 12.593], [5.773, 9.415, 7.164], [10.207, 11.037, 12.796], [4.355, 9.181, 10.723], [2.4, 13.523, 10.653], [0.286, 8.878, 13.74], [5.867, 12.727, 6.119], [5.097, 4.787, 11.843], [2.854, 11.657, 0.111], [13.309, 5.435, 8.602], [2.751, 2.688, 8.295], [8.272, 6.107, 5.787], [9.654, 0.456, 9.349], [5.684, 1.313, 10.485], [12.656, 12.67, 8.524], [5.899, 4.604, 1.699], [0.362, 9.143, 9.371], [10.328, 7.09, 3.329], [9.833, 0.265, 5.194], [6.423, 8.27, 13.815]]}}, "run_times": ["melt and quench on a learned NEP in LAMMPS, and an anneal on PET-MAD-S 1.6, 6 runs (100 atoms): 1,397 to 1,467 s each on 4 vCPUs (AMD EPYC).", "r²SCAN+rVV10 relaxation in VASP, 6 runs (100 atoms): 383 to 1,181 s each on 16 vCPUs (AMD EPYC, Intel Xeon).", "r²SCAN response to a field in VASP, 4 runs (100 atoms): 1,326 to 2,323 s each on 16 vCPUs (AMD EPYC, Intel Xeon).", "r²SCAN+rVV10 force constants in VASP, 4 runs (100 atoms): 348 to 622 s each on 16 vCPUs (AMD EPYC, Intel Xeon).", "r²SCAN+rVV10 elastic constants in VASP, 6 runs (100 atoms): 581 to 1,309 s each on 16 vCPUs (Intel Xeon).", "HSE06 levels in VASP, 4 runs (100 atoms): 147 to 205 s each on 16 vCPUs (AMD EPYC, Intel Xeon).", "r²SCAN optical spectrum in VASP, 4 runs (100 atoms): 354 to 462 s each on 16 vCPUs (AMD EPYC, Intel Xeon)."]}